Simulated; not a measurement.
{"formula": "Ca2AgGe2", "space_group": "P4/mbm", "property": "optical response and colour of a metal", "method": {"name": "r²SCAN", "program": "dft", "known_error": "In our tests on 21 metals, its reflectance near 633 nm missed the measured one by 4 percentage points in the median, but by 19 to 28 in copper, TiN and AuAl₂, and in an earlier test by 38 in VN."}, "notes": ["The spectrum is that of independent particles, without local fields or spin–orbit coupling. The free electrons' damping isn't calculated, but taken as 0.1 eV. The transitions between bands are smeared by 0.1 eV, and their lifetimes, which would smooth peaks and dips, are left out.", "A reflectance is a flat surface's at normal incidence, and the colour is that of its mirror reflection in daylight. They and ε are means over polarisations. The film is free-standing and has that mean ε, and the sunlight is AM1.5G. The sphere is far smaller than the wavelength, and a value for a range is a mean over photon energy. The dip is the lowest clear local minimum from 390 to 750 nm, and its place is only rough.", "r²SCAN puts the filled d bands of Ag too high, so any transitions from them begin too low, in a true metal by some tenths of an eV.", "The lowest plasmon is taken as the first energy at which ε₁ rises through zero with an ε₂ under 2, or under 5 if that zero is sharp. The strongest peak of energy loss can lie far higher. Over 8 eV ε₁ often grazes zero, so the plasmon can be many eV wide, and another zero could have counted. Its energy hasn't been tested against measurement."], "structure": {"cell": {"a": 7.161, "c": 4.48}, "sites": [["Ca", "4g", 0.1702, 0.6702, 0], ["Ag", "2b", 0, 0, 0.5], ["Ge", "4h", 0.3707, 0.8707, 0.5]], "relaxed_in": "r²SCAN", "starting_structure": "a calculated one from the Alexandria database"}, "values": {"unscreened_plasma_energy_of_free_electrons_eV": 3.64, "least_unscreened_plasma_energy_over_polarisations_eV": 2.65, "polarisation_of_plasmon_and_onset": "across c", "lowest_plasmon_eV": 12.96, "interband_onset_eV": null, "reflectance_percent": {"450 nm": 40, "550 nm": 43, "633 nm": 51, "650 nm": 50}, "permittivity_at_633_nm": {"ε1": 0.11, "ε2": 14}, "dip_in_reflectance": {"wavelength_nm": 410, "reflectance_percent": 36}, "interband_ε2": {"0.5 eV": 21, "0.75 eV": 27, "1 eV": 15, "1.25 eV": 16, "1.5 eV": 22, "2 eV": 13, "3 eV": 7.9, "5 eV": 6.9}, "colour_CIELAB": {"L*": 74, "a*": 1, "b*": 6, "C*": 6}, "sunlight_absorbed_by_an_opaque_piece_percent": 51, "daylight_through_a_10_nm_film_percent": 35, "width_of_hyperbolic_range_eV": 0.0, "absorption_of_a_small_sphere_in_water_um2_per_um3": {"400 to 700 nm": 19, "700 to 1350 nm": 5.4}, "mean_interband_ε2_from_800_to_2500_nm": 20}, "ground_state": {"method": "r²SCAN", "program": "dft", "energy_above_hull_meV_per_atom": 88, "magnetic_order": "none"}, "notes_on_the_results": {"notes": ["The free electrons' plasma energy is 3.64 eV (4.0 across c and 2.6 along c). The plasmon is given for light polarised across c, where the crystal conducts best. That polarisation's ε₁ first rises through zero at 1.12 eV, but with an ε₂ of 20 that is too damped to count as a plasmon. The lowest zero that is sharp, or has little loss, is the plasmon at 12.96 eV.", "Up to 8 eV, the mean ε₂ of the transitions between bands has local peaks of 26 at 0.7 eV, 22 at 1.5 eV, 12 at 3.5 eV and 3.9 at 7.8 eV. For light polarised across c, the ε₂ of the transitions between bands is already over 1 at 0.3 eV, the lowest energy that is looked at, so no onset is given. A clear window, in which it stays under 1 just above the plasmon, is looked for only where the plasmon lies under 5 eV.", "At 633 nm, by axis, ε is −5.5 + 16i across c and 11 + 9.3i along c. Depending on the polarisation, it reflects 58% across c and 37% along c, a contrast of 21 points.", "Between 0.5 and 5 eV, a small sphere of it in water absorbs with its most prominent peak at 2.82 eV, where its cross-section for each volume is 27 μm² per μm³ and ε is −1.6 + 8.7i for the polarisation that absorbs most. By 5 eV that cross-section has risen further, to 80. The sphere's plasmon needs ε₁ near −3.5 and a small ε₂.", "From 3.24 eV to 4.97 eV, ε₁ is negative for one polarisation and positive for another, and that is the widest of several such stretches. But to count as hyperbolic it has to be larger in size than ε₂ in both, and no such range is 0.05 eV wide. Within that stretch it comes nearest at 4.15 eV, where ε is −3.3 + 8.1i across c and 3.9 + 9.6i along c.", "The remaining notes are on the crystal's structure and ground state.", "Another structure of this formula, one from Alexandria in space group C2/m, lies 78 meV per atom below the crystal."]}, "run_times": {"this_property": ["r²SCAN single point with independent-particle optics (10 atoms, 250 k-points, 153 bands, k·p interpolation between the k-points): 2.0 min on 4 vCPUs (Intel Xeon)."]}}